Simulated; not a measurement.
{"material": "amorphous Sc₀.₆Zr₀.₄O₁.₇ on monolayer WSe₂", "family": "amorphous insulators on monolayer channels", "design": {"channel": "WSe2", "host": "Sc", "guest": "Zr", "share": 0.4, "nitrogen": 0}, "what": "one periodic stack of amorphous Sc₀.₆Zr₀.₄O₁.₇ and monolayer WSe₂, with two interfaces", "formula": "Sc28W12Zr19H8O84Se24", "method": "A stack is periodic, with one perfect trigonal prismatic sheet of 12 formula units between the two faces of a film of the insulator. The film was melted and quenched alone by the learned potential PET-MAD, with every mass set to 25 u, and four hydrogens on each face, which extra anions balance (two H₂O in an oxide). Restraints kept it within 21 Å, the anions apart, and each hydrogen on an anion near its face. That potential, with D3's dispersion, laid the sheet on the film and set the stack's height. Then r²SCAN+rVV10 relaxed its atoms for up to about eight steps at Γ, and r²SCAN at one other k-point lined up the sheet and the film's middle by the potentials at their atoms. The insulator's edges are medians over 6 cells of the glass alone, which PET-MAD quenched and r²SCAN relaxed. They are from PBE0 with 1/ε∞ of exact exchange, in one snapshot of PET-MAD's zero-point and 300 K vibrations. The sheet is cut from the 2H crystal, as r²SCAN+rVV10 relaxes that. Its edges are the free sheet's in HSE06, each moved as spin–orbit coupling moves r²SCAN's. The code is our DFT code, but for the crystal, the spin–orbit shifts and the glass's ε∞, which are VASP's.", "check_against_measurements": {"summary": "This method failed its check, against 20 barriers for holes by photoemission on MoS₂ and WS₂ of one or more layers. A change of insulator was 1.31 eV off (root mean square), where 0.5 was allowed and predicting no change gives 1.28. The values were 1.0 eV off, and the worst, one each of TiO₂ and ZnO, 2.5 eV. Three changes of channel on silica were 0.95 eV off, against 0.57. Six conduction edges by internal photoemission were from 0.4 eV too low to 1.4 eV too high. These figures are from before hydrogen was tethered to the anions in the melt. The channel's gap, which the barrier for electrons subtracts, is unchecked, as are the density, the permittivity and the bonds.", "properties": {}}, "caveats": ["The barriers rest on the dipoles of the film's faces, which the potential and the assumed amount of hydrogen set, and the standard errors leave that out. The potential feels no long-range field, and nothing keeps a film unpolarised. So a stack's barriers are for the film's middle, between faces whose own can differ by 2 eV. An insulator that is grown on a sheet may meet it quite differently, and its screening of the sheet's gap isn't included.", "A stack has a gap if r²SCAN gives it over 0.3 eV at its one k-point. The others are averaged in, and the mean is unsound if they are the majority.", "By our own rule, a cell is partly crystallised if its cations' strongest Bragg peak is over half a perfect crystal's. Glassy ones have 0.15 to 0.4 of it, and some lie between.", "The hybrid's gaps of these glasses can miss those of real films by about 2 eV either way. Silica's is 9.9 eV against a measured 8.9 (Afanas'ev and Stesmans, 2000).", "The quick quench leaves defects in some films, such as molecules of water, or silicon with under four anions."], "this_stack": {"electron_barrier_ev": 1.784, "hole_barrier_ev": 2.089, "r2scan_gap_at_one_k_point_ev": 2.258}, "mean_of_all_stacks": {"electron_barrier_ev": 1.567, "hole_barrier_ev": 2.307, "percent_with_a_gap": 100.0}, "partly_crystallised": false, "strongest_bragg_peak_of_the_cations": 0.379, "closest_pair_across_without_hydrogen": {"atoms": "Se–O", "angstrom": 2.97}, "hydrogens_on_no_anion": 0, "oxygens_with_two_or_more_hydrogens": 0, "quench_ps": 14.1, "structure_from_learned_potential": {"lattice_angstrom": [[11.424, 0.0, 0.0], [-5.712, 9.894, 0.0], [0.0, 0.0, 25.631]], "sites_fractional": [["W", 0.1952, 0.6713, 0.0585], ["Se", 0.8607, 0.3356, 0.9944], ["Se", 0.8593, 0.3369, 0.1239], ["W", 0.3599, 0.0027, 0.0587], ["Se", 0.0272, 0.6696, 0.9935], ["Se", 0.0281, 0.6705, 0.1218], ["W", 0.1953, 0.1699, 0.0598], ["Se", 0.8598, 0.8367, 0.9938], ["Se", 0.8605, 0.8357, 0.1237], ["W", 0.3619, 0.5034, 0.0596], ["Se", 0.0289, 0.1695, 0.9958], ["Se", 0.0267, 0.1688, 0.1245], ["W", 0.5264, 0.836, 0.059], ["Se", 0.1936, 0.502, 0.9959], ["Se", 0.1938, 0.5041, 0.124], ["W", 0.5269, 0.3368, 0.059], ["Se", 0.1942, 0.0044, 0.9937], ["Se", 0.1935, 0.0018, 0.1239], ["W", 0.6933, 0.6696, 0.0589], ["Se", 0.3601, 0.3363, 0.9944], ["Se", 0.3614, 0.3368, 0.1246], ["W", 0.8599, 0.0022, 0.0593], ["Se", 0.5266, 0.6695, 0.9941], ["Se", 0.5279, 0.6706, 0.1247], ["W", 0.6932, 0.1694, 0.059], ["Se", 0.361, 0.837, 0.9935], ["Se", 0.3601, 0.8367, 0.1238], ["W", 0.8596, 0.5028, 0.0584], ["Se", 0.5272, 0.17, 0.994], ["Se", 0.5263, 0.1695, 0.1236], ["W", 0.0272, 0.8373, 0.0583], ["Se", 0.6932, 0.503, 0.9937], ["Se", 0.6942, 0.5034, 0.1237], ["W", 0.0262, 0.3356, 0.0598], ["Se", 0.694, 0.0029, 0.9943], ["Se", 0.6931, 0.0028, 0.1239], ["Sc", 0.4812, 0.9582, 0.7806], ["O", 0.2653, 0.0172, 0.5444], ["O", 0.9364, 0.6244, 0.2364], ["Zr", 0.2518, 0.5488, 0.3567], ["O", 0.7612, 0.2757, 0.4933], ["O", 0.9177, 0.0271, 0.3793], ["O", 0.0841, 0.2089, 0.4706], ["O", 0.5952, 0.5682, 0.7362], ["Sc", 0.6186, 0.4195, 0.7727], ["Sc", 0.9627, 0.3424, 0.6492], ["O", 0.3373, 0.7362, 0.5346], ["O", 0.5877, 0.8123, 0.551], ["Sc", 0.9196, 0.2389, 0.4925], ["Sc", 0.8721, 0.8543, 0.4195], ["O", 0.2594, 0.8516, 0.4024], ["O", 0.7462, 0.3292, 0.7555], ["O", 0.0154, 0.8392, 0.3761], ["Zr", 0.9432, 0.6248, 0.6321], ["Sc", 0.9954, 0.0485, 0.6564], ["O", 0.1091, 0.7306, 0.4917], ["Zr", 0.7822, 0.8545, 0.5397], ["Sc", 0.1318, 0.5856, 0.5443], ["Zr", 0.6346, 0.7171, 0.3094], ["O", 0.5838, 0.485, 0.4369], ["Zr", 0.1919, 0.355, 0.7317], ["O", 0.1032, 0.0981, 0.5882], ["O", 0.7626, 0.6046, 0.6586], ["O", 0.9507, 0.9034, 0.4943], ["O", 0.3534, 0.0704, 0.7856], ["O", 0.8167, 0.3999, 0.645], ["O", 0.715, 0.3398, 0.391], ["O", 0.0894, 0.6472, 0.8198], ["Zr", 0.6084, 0.199, 0.4468], ["O", 0.0991, 0.5449, 0.3959], ["Sc", 0.6873, 0.887, 0.6773], ["O", 0.2378, 0.479, 0.5714], ["O", 0.2191, 0.0352, 0.4453], ["O", 0.8074, 0.2139, 0.3156], ["O", 0.4674, 0.5039, 0.5871], ["Zr", 0.54, 0.8656, 0.4807], ["O", 0.3621, 0.0328, 0.6366], ["O", 0.9284, 0.3596, 0.8256], ["Zr", 0.0641, 0.2906, 0.8574], ["Zr", 0.2137, 0.9966, 0.3631], ["O", 0.5057, 0.3482, 0.8401], ["O", 0.0721, 0.4326, 0.4968], ["O", 0.2904, 0.2536, 0.7546], ["Sc", 0.2784, 0.9129, 0.4811], ["O", 0.2678, 0.4214, 0.4128], ["O", 0.1498, 0.0247, 0.6838], ["Zr", 0.9357, 0.5168, 0.7807], ["Sc", 0.5259, 0.6214, 0.421], ["O", 0.0978, 0.3671, 0.3323], ["Sc", 0.7666, 0.354, 0.5665], ["O", 0.8687, 0.6466, 0.4409], ["O", 0.3131, 0.2934, 0.5291], ["Zr", 0.8279, 0.2035, 0.7736], ["O", 0.1855, 0.2177, 0.8692], ["O", 0.5684, 0.9338, 0.6326], ["Sc", 0.6652, 0.2364, 0.6825], ["O", 0.4098, 0.8354, 0.8484], ["O", 0.4292, 0.0647, 0.3516], ["O", 0.5771, 0.6922, 0.6526], ["O", 0.9235, 0.5804, 0.3466], ["O", 0.8417, 0.8301, 0.2738], ["Zr", 0.544, 0.4648, 0.5163], ["O", 0.1981, 0.1594, 0.3522], ["O", 0.803, 0.1656, 0.6929], ["O", 0.975, 0.6408, 0.7139], ["O", 0.3794, 0.2594, 0.6322], ["O", 0.2954, 0.535, 0.7694], ["O", 0.3499, 0.448, 0.6786], ["O", 0.7007, 0.5668, 0.2987], ["O", 0.8974, 0.1558, 0.8932], ["O", 0.917, 0.5473, 0.5551], ["Sc", 0.918, 0.383, 0.3585], ["O", 0.5016, 0.0643, 0.7137], ["O", 0.3142, 0.719, 0.3178], ["O", 0.4429, 0.5657, 0.4937], ["O", 0.6696, 0.0692, 0.808], ["O", 0.7162, 0.7101, 0.3744], ["O", 0.4609, 0.5885, 0.3409], ["O", 0.0722, 0.5363, 0.625], ["Zr", 0.7672, 0.0676, 0.3617], ["O", 0.343, 0.6836, 0.658], ["Zr", 0.4455, 0.1797, 0.5753], ["O", 0.3046, 0.7868, 0.7457], ["O", 0.4834, 0.009, 0.4934], ["Sc", 0.2534, 0.3217, 0.6058], ["Sc", 0.7118, 0.0617, 0.5828], ["Zr", 0.4216, 0.6576, 0.5887], ["O", 0.8187, 0.9674, 0.6098], ["Sc", 0.924, 0.701, 0.515], ["Sc", 0.2622, 0.6634, 0.8159], ["O", 0.9069, 0.2408, 0.4105], ["Zr", 0.9644, 0.7427, 0.2968], ["O", 0.2044, 0.4991, 0.8717], ["O", 0.6131, 0.0257, 0.4123], ["Sc", 0.1518, 0.0957, 0.5084], ["O", 0.0876, 0.257, 0.6637], ["Sc", 0.4021, 0.8909, 0.6678], ["O", 0.6849, 0.8106, 0.4579], ["Zr", 0.0985, 0.235, 0.3875], ["O", 0.0464, 0.4414, 0.7242], ["O", 0.557, 0.8426, 0.7364], ["O", 0.5179, 0.2627, 0.4986], ["Zr", 0.3486, 0.1303, 0.7082], ["O", 0.4311, 0.7444, 0.4192], ["Sc", 0.7369, 0.5262, 0.3851], ["Sc", 0.2409, 0.4134, 0.4918], ["O", 0.6144, 0.1738, 0.5983], ["Sc", 0.4279, 0.8703, 0.3614], ["Sc", 0.0577, 0.6892, 0.4107], ["Sc", 0.3112, 0.1949, 0.825], ["Sc", 0.4538, 0.6435, 0.7185], ["O", 0.9686, 0.7936, 0.5904], ["Sc", 0.1614, 0.9405, 0.6138], ["O", 0.7961, 0.5766, 0.7914], ["O", 0.1479, 0.8914, 0.2925], ["Sc", 0.8107, 0.6997, 0.7269], ["O", 0.7655, 0.031, 0.511], ["O", 0.723, 0.6541, 0.5328], ["O", 0.1646, 0.781, 0.6442], ["O", 0.0283, 0.223, 0.7821], ["O", 0.8825, 0.2526, 0.578], ["Sc", 0.1655, 0.6414, 0.6949], ["Zr", 0.5545, 0.4819, 0.6525], ["O", 0.6265, 0.8865, 0.3234], ["O", 0.5432, 0.3202, 0.7036], ["O", 0.6091, 0.396, 0.5828], ["O", 0.8558, 0.8884, 0.7073], ["H", 0.7069, 0.5162, 0.2698], ["H", 0.486, 0.1353, 0.3276], ["H", 0.9918, 0.6168, 0.2101], ["H", 0.8898, 0.9266, 0.2691], ["H", 0.5283, 0.4027, 0.8711], ["H", 0.8111, 0.1502, 0.889], ["H", 0.468, 0.8569, 0.8782], ["H", 0.2075, 0.525, 0.908]]}, "structure_after_r2scan": {"lattice_angstrom": [[11.424, 0.0, 0.0], [-5.712, 9.894, 0.0], [0.0, 0.0, 25.631]], "sites_fractional": [["W", 0.2517, 0.6962, 0.07], ["Se", 0.917, 0.3622, 0.0058], ["Se", 0.9175, 0.3628, 0.1363], ["W", 0.4172, 0.0285, 0.0706], ["Se", 0.0841, 0.6953, 0.0049], ["Se", 0.0868, 0.6969, 0.1347], ["W", 0.2507, 0.1955, 0.0709], ["Se", 0.9167, 0.862, 0.0055], ["Se", 0.9185, 0.8619, 0.1359], ["W", 0.4178, 0.5282, 0.0711], ["Se", 0.084, 0.1948, 0.0058], ["Se", 0.0839, 0.1951, 0.1362], ["W", 0.5838, 0.8621, 0.0714], ["Se", 0.2509, 0.5276, 0.0061], ["Se", 0.2504, 0.5291, 0.1357], ["W", 0.5836, 0.3619, 0.0707], ["Se", 0.251, 0.0295, 0.0053], ["Se", 0.2503, 0.0282, 0.1358], ["W", 0.7509, 0.6954, 0.071], ["Se", 0.4171, 0.3619, 0.0055], ["Se", 0.4174, 0.3616, 0.1362], ["W", 0.9173, 0.0286, 0.0709], ["Se", 0.5841, 0.6956, 0.0062], ["Se", 0.5842, 0.6951, 0.1366], ["W", 0.7508, 0.1955, 0.0711], ["Se", 0.4189, 0.8628, 0.0053], ["Se", 0.4164, 0.8618, 0.1361], ["W", 0.9178, 0.5292, 0.0707], ["Se", 0.5844, 0.1953, 0.0057], ["Se", 0.5835, 0.1951, 0.1359], ["W", 0.0843, 0.8622, 0.0702], ["Se", 0.7507, 0.529, 0.0056], ["Se", 0.7504, 0.5281, 0.1358], ["W", 0.083, 0.3611, 0.0709], ["Se", 0.7499, 0.0279, 0.0062], ["Se", 0.751, 0.0289, 0.1365], ["Sc", 0.4718, 0.9513, 0.7764], ["O", 0.2496, 0.0104, 0.5409], ["O", 0.9326, 0.6206, 0.2339], ["Zr", 0.2364, 0.543, 0.3535], ["O", 0.744, 0.2656, 0.4894], ["O", 0.9024, 0.0194, 0.3758], ["O", 0.069, 0.2027, 0.4671], ["O", 0.5792, 0.5599, 0.7324], ["Sc", 0.6022, 0.4102, 0.769], ["Sc", 0.9469, 0.3351, 0.6449], ["O", 0.3197, 0.7281, 0.5313], ["O", 0.5721, 0.805, 0.5475], ["Sc", 0.9037, 0.2311, 0.4886], ["Sc", 0.8548, 0.845, 0.4155], ["O", 0.2444, 0.845, 0.3991], ["O", 0.7315, 0.3218, 0.7521], ["O", 0.0012, 0.8331, 0.3722], ["Zr", 0.9268, 0.6177, 0.6289], ["Sc", 0.9787, 0.0408, 0.6526], ["O", 0.0926, 0.723, 0.4882], ["Zr", 0.7671, 0.8486, 0.5359], ["Sc", 0.1146, 0.5773, 0.5411], ["Zr", 0.6171, 0.7082, 0.3045], ["O", 0.5686, 0.4786, 0.4333], ["Zr", 0.1749, 0.3467, 0.7289], ["O", 0.087, 0.0905, 0.5846], ["O", 0.7461, 0.5963, 0.6551], ["O", 0.9351, 0.8962, 0.4905], ["O", 0.3382, 0.0649, 0.7815], ["O", 0.8003, 0.3916, 0.6411], ["O", 0.7007, 0.3333, 0.3878], ["O", 0.0743, 0.6402, 0.8146], ["Zr", 0.5906, 0.1895, 0.4425], ["O", 0.0813, 0.5367, 0.3924], ["Sc", 0.6709, 0.8793, 0.6735], ["O", 0.2211, 0.472, 0.5683], ["O", 0.2029, 0.0268, 0.4423], ["O", 0.7933, 0.2059, 0.312], ["O", 0.4506, 0.4972, 0.5837], ["Zr", 0.5237, 0.8556, 0.4769], ["O", 0.3462, 0.0262, 0.6331], ["O", 0.9148, 0.3528, 0.8236], ["Zr", 0.0581, 0.2979, 0.8564], ["Zr", 0.1999, 0.9919, 0.3601], ["O", 0.4896, 0.3407, 0.8361], ["O", 0.0563, 0.4258, 0.4929], ["O", 0.2758, 0.2476, 0.7512], ["Sc", 0.2631, 0.9044, 0.4782], ["O", 0.2524, 0.4152, 0.4093], ["O", 0.1339, 0.0185, 0.6802], ["Zr", 0.918, 0.5078, 0.7775], ["Sc", 0.5092, 0.613, 0.4165], ["O", 0.0836, 0.3611, 0.3284], ["Sc", 0.7495, 0.3466, 0.5621], ["O", 0.8528, 0.6418, 0.4368], ["O", 0.2978, 0.287, 0.5258], ["Zr", 0.8191, 0.1991, 0.7693], ["O", 0.1789, 0.2245, 0.8658], ["O", 0.5503, 0.9246, 0.6287], ["Sc", 0.6501, 0.2279, 0.6793], ["O", 0.3986, 0.8324, 0.8451], ["O", 0.4181, 0.0646, 0.3521], ["O", 0.5601, 0.6844, 0.6495], ["O", 0.9079, 0.5749, 0.3427], ["O", 0.8266, 0.8211, 0.2699], ["Zr", 0.5282, 0.4586, 0.5128], ["O", 0.1826, 0.1533, 0.3488], ["O", 0.7886, 0.1581, 0.6886], ["O", 0.9576, 0.6318, 0.7106], ["O", 0.3628, 0.2523, 0.6288], ["O", 0.2765, 0.527, 0.767], ["O", 0.3338, 0.4406, 0.6759], ["O", 0.6797, 0.5551, 0.2953], ["O", 0.9143, 0.1813, 0.9057], ["O", 0.9011, 0.5401, 0.5516], ["Sc", 0.9012, 0.3756, 0.355], ["O", 0.4862, 0.0558, 0.7099], ["O", 0.2987, 0.7129, 0.3145], ["O", 0.4273, 0.5597, 0.4899], ["O", 0.6621, 0.0612, 0.8026], ["O", 0.6991, 0.7023, 0.37], ["O", 0.444, 0.5815, 0.337], ["O", 0.0561, 0.5295, 0.6223], ["Zr", 0.752, 0.0588, 0.3579], ["O", 0.3259, 0.6754, 0.6553], ["Zr", 0.4297, 0.1734, 0.5716], ["O", 0.291, 0.7797, 0.7429], ["O", 0.4684, 0.0002, 0.4901], ["Sc", 0.2375, 0.3148, 0.6026], ["Sc", 0.6937, 0.0537, 0.5785], ["Zr", 0.4055, 0.6514, 0.5857], ["O", 0.8018, 0.9608, 0.6061], ["Sc", 0.908, 0.6943, 0.5113], ["Sc", 0.2488, 0.6602, 0.8136], ["O", 0.8921, 0.2335, 0.4068], ["Zr", 0.953, 0.7404, 0.2934], ["O", 0.1945, 0.5038, 0.8733], ["O", 0.5985, 0.0168, 0.4089], ["Sc", 0.1356, 0.0882, 0.5046], ["O", 0.072, 0.2495, 0.6606], ["Sc", 0.384, 0.8824, 0.6641], ["O", 0.6692, 0.8028, 0.4538], ["Zr", 0.0831, 0.2292, 0.3838], ["O", 0.0272, 0.4312, 0.721], ["O", 0.5413, 0.8342, 0.7329], ["O", 0.5035, 0.2553, 0.495], ["Zr", 0.3327, 0.1229, 0.705], ["O", 0.4133, 0.7353, 0.4152], ["Sc", 0.7203, 0.5189, 0.3805], ["Sc", 0.2255, 0.4068, 0.4883], ["O", 0.5984, 0.167, 0.5949], ["Sc", 0.413, 0.8639, 0.3581], ["Sc", 0.0424, 0.6827, 0.4072], ["Sc", 0.2949, 0.1876, 0.8215], ["Sc", 0.4375, 0.6348, 0.7157], ["O", 0.9523, 0.7868, 0.5871], ["Sc", 0.1457, 0.9337, 0.6103], ["O", 0.7792, 0.5679, 0.788], ["O", 0.1377, 0.8881, 0.2896], ["Sc", 0.7936, 0.6908, 0.7236], ["O", 0.7504, 0.0231, 0.5073], ["O", 0.7067, 0.6471, 0.5286], ["O", 0.1482, 0.774, 0.6418], ["O", 0.0151, 0.2176, 0.7807], ["O", 0.866, 0.2452, 0.5741], ["Sc", 0.1481, 0.6338, 0.6927], ["Zr", 0.5377, 0.474, 0.6491], ["O", 0.6114, 0.8788, 0.3198], ["O", 0.5284, 0.312, 0.6996], ["O", 0.5928, 0.389, 0.5793], ["O", 0.8389, 0.8792, 0.7026], ["H", 0.685, 0.5033, 0.2668], ["H", 0.4741, 0.1345, 0.3275], ["H", 0.9767, 0.5707, 0.2248], ["H", 0.8726, 0.9172, 0.2637], ["H", 0.5099, 0.3973, 0.8664], ["H", 0.8268, 0.1738, 0.9019], ["H", 0.4582, 0.8556, 0.8745], ["H", 0.2209, 0.5304, 0.9091]]}, "definitions": "The barrier for holes is the channel's valence edge less the insulator's, and that for electrons is the insulator's conduction edge less the channel's. By our own rule, the glass's valence edge passes over one filled level for every 20 anions, which in oxides usually puts it 0.2 to 0.7 eV under the highest, and with nitrogen can put it further. Its conduction edge passes over up to as many empty levels that are spread over fewer than ten atoms.", "run_times": ["r²SCAN and HSE06 on the channel in our DFT code, 2 runs (3 to 12 atoms): 24 to 45 s each on 16 vCPUs (AMD EPYC, Intel Xeon).", "melt, quench and vibrations of the glass with PET-MAD, 6 runs (108 atoms): 1,836 to 2,384 s each on 4 vCPUs (AMD EPYC).", "r²SCAN relaxation of the glass in our DFT code, 6 runs (108 atoms): 117 to 609 s each on 16 vCPUs (AMD EPYC, Intel Xeon).", "levels of the glass in our DFT code, once with HSE06 and twice with dielectric-dependent PBE0, 6 runs (108 atoms): 247 to 283 s each on 16 vCPUs (AMD EPYC).", "melt and quench of the film with PET-MAD, 16 runs (139 atoms): 2,027 to 5,339 s each on 4 vCPUs (AMD EPYC).", "relaxation of the sheet on the film with PET-MAD and D3, 16 runs (175 atoms): 503 to 1,194 s each on 4 vCPUs (AMD EPYC).", "r²SCAN+rVV10 relaxation of the stack in our DFT code, 16 runs (175 atoms): 86 to 347 s each on 16 vCPUs (AMD EPYC)."]}